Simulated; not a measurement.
{"formula": "SrAg2GeS4", "space_group": "I222", "property": "lattice thermal conductivity", "of": {"temperature_K": 300}, "method": {"name": "the phonons' Boltzmann equation with three-phonon, four-phonon and isotope scattering, and wave-like tunnelling between branches, on forces from r²SCAN", "program": "The DFT code, phono3py 4.13 and FourPhonon 1.3, with our own scripts for the force constants", "known_error": "In our tests near 300 K, some in PBEsol, crystals that were too anharmonic for this method or had imaginary modes came out at 0.3 to 4 times the measured value."}, "notes": ["The crystal is taken as perfectly ordered, and any mixing of its elements on one kind of site, as in a solid solution, would usually lower the conductivity, and greatly if their masses differ widely.", "Wavevectors q are in the reciprocal axes of the conventional cell.", "The remaining notes are on the crystal's structure and ground state.", "r²SCAN puts Cu's and Ag's filled d levels too high, so such a compound's gap is typically 0.6 to 1.1 eV too narrow, and can close."], "caution": "Some of these results are doubtful; see the notes after them.", "values": {"conductivity_W_per_m_K": null}, "structure": {"cell": {"a": 6.799, "b": 6.93, "c": 7.682}, "sites": [["Ag", "4i", 0, 0, 0.3013], ["Sr", "2b", 0.5, 0, 0], ["Ge", "2d", 0, 0.5, 0], ["S", "8k", 0.189, 0.3126, 0.8355]], "relaxed_in": "r²SCAN", "starting_structure": "a calculated one, made by putting other elements into a structure from the Materials Project or the Crystallography Open Database and relaxing it with the learned potential PET-OMat"}, "ground_state": {"method": "r²SCAN", "program": "dft", "energy_above_hull_meV_per_atom": 0, "magnetic_order": "none"}, "notes_on_the_results": {"notes": ["The conductivity isn't settled, since at 300 K the calculated widths of its phonons are on average 9.8% of their frequencies, and we trust this perturbation theory only up to 8%. Without four-phonon scattering, whose calculated rates are unsure once they are so high, the mean width would be 4.8%. The fitted force constants give no imaginary phonon.", "The solution itself came to 0.69 W/(m K), as a mean over directions. That and the figures below may be far off, and count as no values. In our tests, crystals that were too anharmonic mostly came out at 0.4 to 0.9 times their measured conductivities, but CuI at 4 times. The force constants were fitted to the forces in 178 randomly displaced supercells, with Born charges found by perturbation theory with r²SCAN.", "By direction, the solution came to 0.91 W/(m K) along a, 0.53 along b and 0.64 along c.", "The heat capacity is 1.70 MJ/(m³ K). In displacements as large as classical thermal motion's, the cubic forces are 20% of the harmonic ones. The strongest bonds set that figure, which says little of a loosely held atom. Over all the modes, most of which carry little heat, the phonons' widths are on average 9.8% of their frequencies, and would be 4.8% without four-phonon scattering. Four-phonon collisions make 19% of the scattering of those that carry the heat.", "Half of the heat is carried by phonons below 31 cm⁻¹, and nine tenths below 163, in a spectrum that reaches 407 and whose widest gap runs from 281 to 357. Half is carried by free paths of over 8.6 nm, in modes that hold 0.70% of the heat capacity. Half is carried by phonons that are faster than 1.7 km/s, and half by those that live longer than 4.8 ps. These medians follow whichever modes still carry the heat, so more scattering can raise them.", "By frequency, in steps of 25 cm⁻¹ from zero, the shares of the heat are 34, 32, 8, 9, 3, 1, 3, 1, 1 and 3%, with 4% above 250. By branch, counted from the lowest at each wavevector, the first 6 carry 18, 29, 20, 0, 1 and 2%, and the other 18 together 29%.", "These are the 8 modes with the largest shares of the heat on this mesh of 1,458 wavevectors, each with its number of equivalent wavevectors, its frequency, speed and lifetime, and their joint share: branch 2 at q = (0, 0, 1/9), ×2, 10 cm⁻¹, 2.0 km/s, 100 ps, 4.0%; branch 3 at q = (1/9, 0, 0), ×2, 26 cm⁻¹, 4.6 km/s, 14 ps, 3.5%; branch 3 at q = (1/9, 0, 1/9), ×4, 30 cm⁻¹, 4.1 km/s, 11 ps, 3.5%; branch 1 at q = (0, 0, 1/9), ×2, 9 cm⁻¹, 1.9 km/s, 67 ps, 2.5%; branch 2 at q = (1/9, 1/9, 0), ×4, 16 cm⁻¹, 1.9 km/s, 31 ps, 2.3%; branch 3 at q = (1/9, 1/9, 1/9), ×8, 36 cm⁻¹, 3.6 km/s, 4.8 ps, 2.2%; branch 3 at q = (0, 0, 1/9), ×2, 17 cm⁻¹, 3.1 km/s, 20 ps, 2.0%; branch 2 at q = (1/9, 1/9, 1/9), ×8, 19 cm⁻¹, 1.9 km/s, 17 ps, 2.0%. The modes nearest Γ also stand for the longer waves that the mesh misses, so their shares, and those of the lowest frequencies, depend on the mesh. The four-phonon rates are sampled at random, so the lifetime and share of a mode that is scattered mostly that way can be far off.", "It would be 22% higher without four-phonon scattering, the same with one isotope of each element, and the same by relaxation times. Tunnelling between modes gives 26% of it, or 0.18 W/(m K), which is left out of the shares of the heat above. Our own correction for the longest sound waves, which phono3py's mesh samples poorly, gives 10% of the conductivity. In grains of 100 nm, whose walls scatter every phonon, it is 0.60 W/(m K), or 87% as much. That includes 0.18 W/(m K) of tunnelling, which was calculated again with the walls' scattering added to the modes' widths. Of the heat in those grains, tunnelling aside, half is carried below 36 cm⁻¹ and nine tenths below 197, and the lowest three branches carry 60%. With tunnelling, the conductivity within such a grain is 0.80 W/(m K) along a, 0.47 along b and 0.52 along c. Tunnelling isn't calculated again for the mean values without four-phonon scattering and with one isotope of each element, but is held at 0.18 W/(m K).", "By the fitted force constants, the lowest optical mode at Γ is 53 cm⁻¹, moving the atoms mostly along c, with 56% of its kinetic energy on Ag, 21% on Sr and 16% on S; and the lowest mode of the waves that double the cell, at the zone-boundary point q = (0, 0, 1), is 33 cm⁻¹, moving the atoms mostly along c, with 100% of its kinetic energy on Ag. Under 40 cm⁻¹ the fit can be off by tens of cm⁻¹, and can hide a weak instability. A mode can be low because its atoms are heavy, so these shares needn't show which atom is held most loosely.", "At 300 K its phonons are strongly damped. Heat then also shifts their frequencies, which is left out, and can change the value by a third or more.", "A separate calculation of its harmonic spectrum, by frozen waves, found no imaginary mode at its own wavevectors."]}, "run_times": {"this_property": ["Drawing of randomly displaced supercells: 2 s on 4 vCPUs (Intel Xeon).", "r²SCAN single point, 82 runs: from 7 s to 15 s (both of those: 40 atoms, 9 k-points) on 16 vCPUs (AMD EPYC), summing to 14 min.", "r²SCAN single point, 100 runs: from 14 s (24 atoms, 12 k-points) to 34 s (32 atoms, 12 k-points) on 4 vCPUs (AMD EPYC), summing to 38 min.", "r²SCAN DFPT permittivity and Born charges with their ground state (8 atoms, 5×5×5 k-mesh, further k-points of its own for the field's response): 27 s on 16 vCPUs (AMD EPYC).", "phono3py and FourPhonon, phonon Boltzmann transport with three-phonon scattering and randomly sampled four-phonon processes, after a fit of force constants to given forces (8 atoms, 1,458 three-phonon q-points): 4.4 min on 16 vCPUs (AMD EPYC).", "Together these used 7.6 vCPU-hours."]}}